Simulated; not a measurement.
{"material": "an amorphous solid of 10.0% As, 30.0% Cu, 6.0% Se, 54.0% Te by atoms", "nominal_atomic_percent": {"As": 10.0, "Cu": 30.0, "Se": 6.0, "Te": 54.0}, "how_its_cells_were_made": "The learned potential PET-MAD-S 1.6 cooled 6 melts of about 100 atoms (starting temperature 900 to 1000 K) at 6.7 to 7.8 K/ps, under 1 GPa and with its pressure corrected to DFT's, to 45% of their starting temperature, and then to 300 K in a few ps. VASP, in r²SCAN+rVV10 without spin, then relaxed each glass's atoms and volume at 0 K. The melts were cooled under a load, which was chosen to bring six trial glasses near their measured densities. So fast a quench leaves more disorder than a real glass has, and the composition may really crystallise or unmix.", "cell": "Number 4 of 5. One cell's values scatter about the glass's.", "atoms_in_the_cell": {"As": 10, "Cu": 30, "Se": 6, "Te": 54}, "structure": {"method": "A learned potential's quench, last relaxed in r²SCAN+rVV10 by our DFT code.", "cubic_cell_side_angstrom": 13.737, "positions_angstrom": {"As": [[5.68, 8.54, 9.48], [10.23, 7.37, 4.82], [6.07, 1.12, 3.55], [10.21, 0.2, 0.22], [1.71, 6.82, 0.63], [13.43, 5.82, 3.61], [8.53, 6.55, 6.45], [12.5, 7.5, 0.16], [12.06, 0.89, 3.54], [0.68, 4.74, 1.62]], "Cu": [[8.52, 2.34, 8.38], [4.56, 4.04, 1.85], [2.29, 10.71, 4.82], [0.53, 1.1, 6.93], [6.86, 7.9, 2.58], [12.03, 2.27, 10.09], [9.28, 8.92, 9.57], [2.94, 1.07, 6.08], [6.32, 10.4, 3.23], [2.67, 10.91, 8.57], [8.99, 13.33, 9.18], [9.95, 0.74, 6.94], [9.18, 1.55, 10.73], [7.38, 3.33, 10.57], [4.15, 3.32, 6.46], [7.06, 11.99, 10.62], [3.66, 11.43, 10.71], [13.46, 11.92, 5.57], [5.8, 3.87, 4.27], [13.49, 12.61, 8.12], [9.48, 13.02, 4.84], [9.85, 11.12, 8.22], [6.28, 3.69, 13.08], [12.62, 2.96, 7.26], [0.24, 10.38, 9.34], [4.21, 10.06, 13.56], [7.99, 11.49, 0.75], [3.93, 4.53, 13.02], [9.34, 10.57, 5.74], [6.94, 1.46, 12.15]], "Se": [[9.96, 5.46, 3.38], [6.38, 9.67, 0.9], [6.91, 12.91, 12.86], [3.43, 3.61, 4.12], [12.08, 0.75, 8.12], [8.44, 12.58, 6.93]], "Te": [[7.44, 9.23, 11.33], [2.2, 6.02, 11.94], [0.88, 12.53, 13.29], [4.17, 5.16, 8.26], [6.69, 5.47, 9.49], [9.64, 11.27, 10.77], [12.17, 10.54, 7.39], [4.42, 2.23, 11.88], [2.38, 2.38, 8.25], [5.33, 11.13, 8.83], [0.82, 8.72, 5.63], [5.32, 0.2, 6.14], [9.72, 1.81, 4.36], [6.68, 2.68, 6.45], [12.64, 9.61, 11.29], [3.67, 8.87, 11.27], [3.75, 10.27, 2.63], [11.14, 0.1, 11.43], [6.77, 0.85, 9.6], [4.54, 7.58, 6.6], [8.4, 6.21, 1.41], [1.81, 8.55, 8.32], [13.35, 4.5, 10.96], [7.03, 3.23, 1.9], [4.89, 10.56, 5.39], [12.39, 1.55, 0.97], [9.93, 8.03, 13.46], [12.79, 8.22, 2.7], [0.34, 4.85, 8.08], [11.98, 6.83, 7.78], [8.09, 8.96, 7.35], [4.27, 13.67, 2.03], [7.68, 12.75, 3.04], [0.82, 12.13, 3.21], [13.55, 2.65, 4.84], [4.42, 6.58, 1.58], [4.31, 12.53, 12.84], [5.86, 6.26, 12.83], [11.14, 7.38, 10.38], [8.79, 3.21, 12.85], [12.13, 4.86, 0.32], [10.02, 3.96, 10.02], [2.09, 6.38, 4.68], [2.08, 1.09, 3.62], [1.33, 12.53, 10.36], [1.95, 12.5, 6.76], [10.55, 11.42, 0.85], [6.4, 6.39, 4.76], [10.17, 3.47, 6.71], [1.62, 9.93, 0.19], [3.06, 2.38, 0.62], [0.65, 1.95, 11.1], [8.89, 9.25, 3.56], [11.34, 11.39, 4.23]]}}, "density": {"method": "The volume that VASP's r²SCAN+rVV10 gave after the learned potential's quench.", "known_error": "It was about 4% under the measured density in 32 chalcogenide glasses and films.", "g_per_cm3": 6.42}, "thermal_conductivity": {"method": "Calculated by the harmonic theory of Allen and Feldman, in r²SCAN+rVV10 without spin, by our plane-wave PAW DFT code. That relaxed the cell's atoms again at its volume, to 0.003 eV/Å, and found its force constants by perturbation theory, at 420 eV and Γ. They were interpolated to 4×4×4 wavevectors. The long-ranged forces of the Born charges are left out in this cell, where the filled and empty levels at that k-point, which may be a defect's, lie within 0.5 eV, and the levels there are smeared by 0.05 eV. A mode's diffusivity sums its couplings to the others by the heat flux, and we gave that sum's delta function a Gaussian's standard deviation of 0.34 meV, which is four spacings of the lower half of the modes. The modes have Bose–Einstein statistics, and the structure is frozen at every temperature. Anharmonicity, the long free paths of sound waves, any electrons' heat and a film's interfaces are left out.", "known_error": "It usually reads low, and it failed its check on changes. For about 35 chalcogenide glasses and films at room temperature, it gave a median of about 0.75 of the measured value, and 0.6 to 1.15 for eight in ten. Most bulk selenides read about 0.7, as did Ge₂Sb₂Te₅, the best-measured film, while one laboratory's films and two Te-rich glasses mostly read high. It followed the changes among bulk Ge–Ga–Se glasses, but among like tellurides it did worse than assuming none. Other temperatures are unchecked, and many such glasses soften or crystallise below 600 K.", "at_300_k_w_per_m_k": 0.204, "along_x_y_and_z_at_300_k_w_per_m_k": [0.195, 0.199, 0.217], "by_temperature_w_per_m_k": {"100 K": 0.188, "150 K": 0.197, "200 K": 0.201, "250 K": 0.203, "300 K": 0.204, "400 K": 0.205, "500 K": 0.205, "600 K": 0.205}}, "notes_on_the_results": {"remarks": ["One melt gave no relaxation. The run was lost."]}, "run_times": ["r²SCAN+rVV10 relaxation, perturbation theory and Allen–Feldman sums in our DFT code (100 atoms): 4,058 s on 16 vCPUs (AMD EPYC)."]}